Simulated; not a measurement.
{"series": "X• + HCl → X–Cl + H (X is the site's own atom), at the dangling bond that H112 leaves in a stack of SiO₂ on relaxed Si₀.₇₅Ge₀.₂₅(001), and in stacks of the same bonding, by the channel's share of Ge", "what_changes": "the channel's share of Ge", "about": "These values are gathered from the members' own records, and the series may have further members that aren't given here. A pair of members is compared in the methods that have both. The methods disagree on it if two put it in opposite orders, each by more than any stated margin, and it's otherwise too close to tell if one is within that margin. Signs are counted likewise. A percentage is null where the mean size is within the margin. Agreement between methods doesn't show that they're right.", "quantities": [{"quantity": "the barrier from the start, in eV", "methods_and_checks": [{"for": ["25%: a dangling bond on Ge, backed by three Si, with Si₀.₇₅Ge₀.₂₅"], "about": "Plane-wave PAW DFT, with waves that fade out about a cutoff of 510 eV and end at 561, the one k-point (¼, ¼, ¼) and 0.01 eV of Gaussian smearing. A learned potential proposed each route, and r²SCAN and HSE06 each relaxed its ends and its elastic band, unless a member's note says otherwise. The other hybrids are single points on HSE06's path, and the other functionals on r²SCAN's. Each member has its own lowest route, so the partner atoms can differ, as well as what the series changes. A route has a start and an end. Each is this route's own local minimum, with the reactants or the products side by side, and their lowest form can lie well under it. A site alone was relaxed once from the clean stack's structure, with no search for lower forms. Against 10 measured activation energies of H₂'s reaction with dangling bonds and of the H's loss, with zero-point terms, HSE06 was 0.35 eV off on average (16% of their size). That missed our marks, but beat predicting no change between like cases. The others' mean misses were: HISS 0.36 eV (17%), r²SCAN 0.39 eV (18%). At the Si and Ge of a channel, its barriers counted from H₂ in the gas were on average 0.33 eV too low (21%), and its energies to free an H atom 0.48 eV too high (18%). Some of the measured barriers count from H₂ dissolved in the oxide, which could move that first error by 0.1 eV (6%) either way. Those are all in Si, SiGe, SiC or SiO₂, and no other material's, passivant's or step's energy was checked. On SiO₂ on relaxed Si₀.₇₅Ge₀.₂₅(001): The alloy's order has two planes of pure Si and two of half Ge in turn, which a trend with depth will follow."}, {"for": ["75%: a dangling bond on Ge, backed by two Ge and one Si, with Si₀.₂₅Ge₀.₇₅"], "about": "Plane-wave PAW DFT, with waves that fade out about a cutoff of 510 eV and end at 561, the one k-point (¼, ¼, ¼) and 0.01 eV of Gaussian smearing. A learned potential proposed each route, and r²SCAN and HSE06 each relaxed its ends and its elastic band, unless a member's note says otherwise. The other hybrids are single points on HSE06's path, and the other functionals on r²SCAN's. Each member has its own lowest route, so the partner atoms can differ, as well as what the series changes. A route has a start and an end. Each is this route's own local minimum, with the reactants or the products side by side, and their lowest form can lie well under it. A site alone was relaxed once from the clean stack's structure, with no search for lower forms. Against 10 measured activation energies of H₂'s reaction with dangling bonds and of the H's loss, with zero-point terms, HSE06 was 0.35 eV off on average (16% of their size). That missed our marks, but beat predicting no change between like cases. The others' mean misses were: HISS 0.36 eV (17%), r²SCAN 0.39 eV (18%). At the Si and Ge of a channel, its barriers counted from H₂ in the gas were on average 0.33 eV too low (21%), and its energies to free an H atom 0.48 eV too high (18%). Some of the measured barriers count from H₂ dissolved in the oxide, which could move that first error by 0.1 eV (6%) either way. Those are all in Si, SiGe, SiC or SiO₂, and no other material's, passivant's or step's energy was checked. On SiO₂ on relaxed Si₀.₂₅Ge₀.₇₅(001): The alloy's order has two planes of pure Ge and two of half Ge in turn, which a trend with depth will follow."}], "members": [{"member": "25%: a dangling bond on Ge, backed by three Si, with Si₀.₇₅Ge₀.₂₅", "note": "In HSE06 and r²SCAN the H that is given off ends bonded to Ge5 and Si13, and not as a free atom.", "HSE06": 0.95, "HISS": 1.03, "LC-ωPBE": 1.19, "r²SCAN": 0.82, "r²SCAN+rVV10": 0.82, "RPBE": 0.83}, {"member": "75%: a dangling bond on Ge, backed by two Ge and one Si, with Si₀.₂₅Ge₀.₇₅"}]}, {"quantity": "the reverse barrier, in eV", "methods_and_checks": [{"for": ["25%: a dangling bond on Ge, backed by three Si, with Si₀.₇₅Ge₀.₂₅"], "about": "Plane-wave PAW DFT, with waves that fade out about a cutoff of 510 eV and end at 561, the one k-point (¼, ¼, ¼) and 0.01 eV of Gaussian smearing. A learned potential proposed each route, and r²SCAN and HSE06 each relaxed its ends and its elastic band, unless a member's note says otherwise. The other hybrids are single points on HSE06's path, and the other functionals on r²SCAN's. Each member has its own lowest route, so the partner atoms can differ, as well as what the series changes. A route has a start and an end. Each is this route's own local minimum, with the reactants or the products side by side, and their lowest form can lie well under it. A site alone was relaxed once from the clean stack's structure, with no search for lower forms. Against 10 measured activation energies of H₂'s reaction with dangling bonds and of the H's loss, with zero-point terms, HSE06 was 0.35 eV off on average (16% of their size). That missed our marks, but beat predicting no change between like cases. The others' mean misses were: HISS 0.36 eV (17%), r²SCAN 0.39 eV (18%). At the Si and Ge of a channel, its barriers counted from H₂ in the gas were on average 0.33 eV too low (21%), and its energies to free an H atom 0.48 eV too high (18%). Some of the measured barriers count from H₂ dissolved in the oxide, which could move that first error by 0.1 eV (6%) either way. Those are all in Si, SiGe, SiC or SiO₂, and no other material's, passivant's or step's energy was checked. On SiO₂ on relaxed Si₀.₇₅Ge₀.₂₅(001): The alloy's order has two planes of pure Si and two of half Ge in turn, which a trend with depth will follow."}, {"for": ["75%: a dangling bond on Ge, backed by two Ge and one Si, with Si₀.₂₅Ge₀.₇₅"], "about": "Plane-wave PAW DFT, with waves that fade out about a cutoff of 510 eV and end at 561, the one k-point (¼, ¼, ¼) and 0.01 eV of Gaussian smearing. A learned potential proposed each route, and r²SCAN and HSE06 each relaxed its ends and its elastic band, unless a member's note says otherwise. The other hybrids are single points on HSE06's path, and the other functionals on r²SCAN's. Each member has its own lowest route, so the partner atoms can differ, as well as what the series changes. A route has a start and an end. Each is this route's own local minimum, with the reactants or the products side by side, and their lowest form can lie well under it. A site alone was relaxed once from the clean stack's structure, with no search for lower forms. Against 10 measured activation energies of H₂'s reaction with dangling bonds and of the H's loss, with zero-point terms, HSE06 was 0.35 eV off on average (16% of their size). That missed our marks, but beat predicting no change between like cases. The others' mean misses were: HISS 0.36 eV (17%), r²SCAN 0.39 eV (18%). At the Si and Ge of a channel, its barriers counted from H₂ in the gas were on average 0.33 eV too low (21%), and its energies to free an H atom 0.48 eV too high (18%). Some of the measured barriers count from H₂ dissolved in the oxide, which could move that first error by 0.1 eV (6%) either way. Those are all in Si, SiGe, SiC or SiO₂, and no other material's, passivant's or step's energy was checked. On SiO₂ on relaxed Si₀.₂₅Ge₀.₇₅(001): The alloy's order has two planes of pure Ge and two of half Ge in turn, which a trend with depth will follow."}], "members": [{"member": "25%: a dangling bond on Ge, backed by three Si, with Si₀.₇₅Ge₀.₂₅", "note": "In HSE06 and r²SCAN the H that is given off ends bonded to Ge5 and Si13, and not as a free atom.", "HSE06": 0.84, "HISS": 0.91, "LC-ωPBE": 0.95, "r²SCAN": 0.74, "r²SCAN+rVV10": 0.71, "RPBE": 0.66}, {"member": "75%: a dangling bond on Ge, backed by two Ge and one Si, with Si₀.₂₅Ge₀.₇₅", "HSE06": 0.11, "HISS": 0.19, "LC-ωPBE": 0.29, "r²SCAN": 0.06, "r²SCAN+rVV10": 0.07, "RPBE": 0.0}], "agreement": {"margin": 0.05, "all methods": {"on_each_member's_sign": {"agree": 1, "disagree": 0, "too_close_to_tell": 1}, "on_each_pair's_order": {"agree": 1, "disagree": 0}}, "HISS against HSE06": {"on_each_member's_sign": {"agree": 2, "disagree": 0}, "on_each_pair's_order": {"agree": 1, "disagree": 0}, "mean_difference": 0.075, "mean_absolute_difference_as_percent_of_the_mean_size": 15.8}, "LC-ωPBE against HSE06": {"on_each_member's_sign": {"agree": 2, "disagree": 0}, "on_each_pair's_order": {"agree": 1, "disagree": 0}, "mean_difference": 0.145, "mean_absolute_difference_as_percent_of_the_mean_size": 30.5, "mean_absolute_difference_in_changes_between_members_as_percent_of_their_mean_size": 9.6}, "r²SCAN against HSE06": {"on_each_member's_sign": {"agree": 2, "disagree": 0}, "on_each_pair's_order": {"agree": 1, "disagree": 0}, "mean_difference": -0.075, "mean_absolute_difference_as_percent_of_the_mean_size": 15.8, "mean_absolute_difference_in_changes_between_members_as_percent_of_their_mean_size": 6.8}, "r²SCAN+rVV10 against HSE06": {"on_each_member's_sign": {"agree": 2, "disagree": 0}, "on_each_pair's_order": {"agree": 1, "disagree": 0}, "mean_difference": -0.085, "mean_absolute_difference_as_percent_of_the_mean_size": 17.9, "mean_absolute_difference_in_changes_between_members_as_percent_of_their_mean_size": 12.3}, "RPBE against HSE06": {"on_each_member's_sign": {"agree": 1, "disagree": 0, "too_close_to_tell": 1}, "on_each_pair's_order": {"agree": 1, "disagree": 0}, "mean_difference": -0.145, "mean_absolute_difference_as_percent_of_the_mean_size": 30.5, "mean_absolute_difference_in_changes_between_members_as_percent_of_their_mean_size": 9.6}}}, {"quantity": "the reaction energy, in eV", "methods_and_checks": [{"for": ["25%: a dangling bond on Ge, backed by three Si, with Si₀.₇₅Ge₀.₂₅"], "about": "Plane-wave PAW DFT, with waves that fade out about a cutoff of 510 eV and end at 561, the one k-point (¼, ¼, ¼) and 0.01 eV of Gaussian smearing. A learned potential proposed each route, and r²SCAN and HSE06 each relaxed its ends and its elastic band, unless a member's note says otherwise. The other hybrids are single points on HSE06's path, and the other functionals on r²SCAN's. Each member has its own lowest route, so the partner atoms can differ, as well as what the series changes. A route has a start and an end. Each is this route's own local minimum, with the reactants or the products side by side, and their lowest form can lie well under it. A site alone was relaxed once from the clean stack's structure, with no search for lower forms. Against 10 measured activation energies of H₂'s reaction with dangling bonds and of the H's loss, with zero-point terms, HSE06 was 0.35 eV off on average (16% of their size). That missed our marks, but beat predicting no change between like cases. The others' mean misses were: HISS 0.36 eV (17%), r²SCAN 0.39 eV (18%). At the Si and Ge of a channel, its barriers counted from H₂ in the gas were on average 0.33 eV too low (21%), and its energies to free an H atom 0.48 eV too high (18%). Some of the measured barriers count from H₂ dissolved in the oxide, which could move that first error by 0.1 eV (6%) either way. Those are all in Si, SiGe, SiC or SiO₂, and no other material's, passivant's or step's energy was checked. On SiO₂ on relaxed Si₀.₇₅Ge₀.₂₅(001): The alloy's order has two planes of pure Si and two of half Ge in turn, which a trend with depth will follow."}, {"for": ["75%: a dangling bond on Ge, backed by two Ge and one Si, with Si₀.₂₅Ge₀.₇₅"], "about": "Plane-wave PAW DFT, with waves that fade out about a cutoff of 510 eV and end at 561, the one k-point (¼, ¼, ¼) and 0.01 eV of Gaussian smearing. A learned potential proposed each route, and r²SCAN and HSE06 each relaxed its ends and its elastic band, unless a member's note says otherwise. The other hybrids are single points on HSE06's path, and the other functionals on r²SCAN's. Each member has its own lowest route, so the partner atoms can differ, as well as what the series changes. A route has a start and an end. Each is this route's own local minimum, with the reactants or the products side by side, and their lowest form can lie well under it. A site alone was relaxed once from the clean stack's structure, with no search for lower forms. Against 10 measured activation energies of H₂'s reaction with dangling bonds and of the H's loss, with zero-point terms, HSE06 was 0.35 eV off on average (16% of their size). That missed our marks, but beat predicting no change between like cases. The others' mean misses were: HISS 0.36 eV (17%), r²SCAN 0.39 eV (18%). At the Si and Ge of a channel, its barriers counted from H₂ in the gas were on average 0.33 eV too low (21%), and its energies to free an H atom 0.48 eV too high (18%). Some of the measured barriers count from H₂ dissolved in the oxide, which could move that first error by 0.1 eV (6%) either way. Those are all in Si, SiGe, SiC or SiO₂, and no other material's, passivant's or step's energy was checked. On SiO₂ on relaxed Si₀.₂₅Ge₀.₇₅(001): The alloy's order has two planes of pure Ge and two of half Ge in turn, which a trend with depth will follow."}], "members": [{"member": "25%: a dangling bond on Ge, backed by three Si, with Si₀.₇₅Ge₀.₂₅", "note": "In HSE06 and r²SCAN the H that is given off ends bonded to Ge5 and Si13, and not as a free atom.", "HSE06": 0.12, "HISS": 0.12, "LC-ωPBE": 0.25, "r²SCAN": 0.08, "r²SCAN+rVV10": 0.1, "RPBE": 0.18}, {"member": "75%: a dangling bond on Ge, backed by two Ge and one Si, with Si₀.₂₅Ge₀.₇₅", "HSE06": 1.2, "HISS": 1.14, "LC-ωPBE": 1.12, "r²SCAN": 1.16, "r²SCAN+rVV10": 1.14}]}, {"quantity": "the top's height over the separated reactants, with the site neutral, any molecule in the gas and any carrier at the band edge of the material that each member names, in eV", "methods_and_checks": [{"for": ["25%: a dangling bond on Ge, backed by three Si, with Si₀.₇₅Ge₀.₂₅"], "about": "Plane-wave PAW DFT, with waves that fade out about a cutoff of 510 eV and end at 561, the one k-point (¼, ¼, ¼) and 0.01 eV of Gaussian smearing. A learned potential proposed each route, and r²SCAN and HSE06 each relaxed its ends and its elastic band, unless a member's note says otherwise. The other hybrids are single points on HSE06's path, and the other functionals on r²SCAN's. Each member has its own lowest route, so the partner atoms can differ, as well as what the series changes. A route has a start and an end. Each is this route's own local minimum, with the reactants or the products side by side, and their lowest form can lie well under it. A site alone was relaxed once from the clean stack's structure, with no search for lower forms. Against 10 measured activation energies of H₂'s reaction with dangling bonds and of the H's loss, with zero-point terms, HSE06 was 0.35 eV off on average (16% of their size). That missed our marks, but beat predicting no change between like cases. The others' mean misses were: HISS 0.36 eV (17%), r²SCAN 0.39 eV (18%). At the Si and Ge of a channel, its barriers counted from H₂ in the gas were on average 0.33 eV too low (21%), and its energies to free an H atom 0.48 eV too high (18%). Some of the measured barriers count from H₂ dissolved in the oxide, which could move that first error by 0.1 eV (6%) either way. Those are all in Si, SiGe, SiC or SiO₂, and no other material's, passivant's or step's energy was checked. On SiO₂ on relaxed Si₀.₇₅Ge₀.₂₅(001): The alloy's order has two planes of pure Si and two of half Ge in turn, which a trend with depth will follow."}, {"for": ["75%: a dangling bond on Ge, backed by two Ge and one Si, with Si₀.₂₅Ge₀.₇₅"], "about": "Plane-wave PAW DFT, with waves that fade out about a cutoff of 510 eV and end at 561, the one k-point (¼, ¼, ¼) and 0.01 eV of Gaussian smearing. A learned potential proposed each route, and r²SCAN and HSE06 each relaxed its ends and its elastic band, unless a member's note says otherwise. The other hybrids are single points on HSE06's path, and the other functionals on r²SCAN's. Each member has its own lowest route, so the partner atoms can differ, as well as what the series changes. A route has a start and an end. Each is this route's own local minimum, with the reactants or the products side by side, and their lowest form can lie well under it. A site alone was relaxed once from the clean stack's structure, with no search for lower forms. Against 10 measured activation energies of H₂'s reaction with dangling bonds and of the H's loss, with zero-point terms, HSE06 was 0.35 eV off on average (16% of their size). That missed our marks, but beat predicting no change between like cases. The others' mean misses were: HISS 0.36 eV (17%), r²SCAN 0.39 eV (18%). At the Si and Ge of a channel, its barriers counted from H₂ in the gas were on average 0.33 eV too low (21%), and its energies to free an H atom 0.48 eV too high (18%). Some of the measured barriers count from H₂ dissolved in the oxide, which could move that first error by 0.1 eV (6%) either way. Those are all in Si, SiGe, SiC or SiO₂, and no other material's, passivant's or step's energy was checked. On SiO₂ on relaxed Si₀.₂₅Ge₀.₇₅(001): The alloy's order has two planes of pure Ge and two of half Ge in turn, which a trend with depth will follow."}], "members": [{"member": "25%: a dangling bond on Ge, backed by three Si, with Si₀.₇₅Ge₀.₂₅", "note": "In HSE06 and r²SCAN the H that is given off ends bonded to Ge5 and Si13, and not as a free atom.", "HSE06": 1.16, "HISS": 1.18, "LC-ωPBE": 1.38, "r²SCAN": 0.81, "r²SCAN+rVV10": 0.53}, {"member": "75%: a dangling bond on Ge, backed by two Ge and one Si, with Si₀.₂₅Ge₀.₇₅"}]}, {"quantity": "the reaction energy between the separated reactants and products, in eV", "methods_and_checks": [{"for": ["25%: a dangling bond on Ge, backed by three Si, with Si₀.₇₅Ge₀.₂₅"], "about": "Plane-wave PAW DFT, with waves that fade out about a cutoff of 510 eV and end at 561, the one k-point (¼, ¼, ¼) and 0.01 eV of Gaussian smearing. A learned potential proposed each route, and r²SCAN and HSE06 each relaxed its ends and its elastic band, unless a member's note says otherwise. The other hybrids are single points on HSE06's path, and the other functionals on r²SCAN's. Each member has its own lowest route, so the partner atoms can differ, as well as what the series changes. A route has a start and an end. Each is this route's own local minimum, with the reactants or the products side by side, and their lowest form can lie well under it. A site alone was relaxed once from the clean stack's structure, with no search for lower forms. Against 10 measured activation energies of H₂'s reaction with dangling bonds and of the H's loss, with zero-point terms, HSE06 was 0.35 eV off on average (16% of their size). That missed our marks, but beat predicting no change between like cases. The others' mean misses were: HISS 0.36 eV (17%), r²SCAN 0.39 eV (18%). At the Si and Ge of a channel, its barriers counted from H₂ in the gas were on average 0.33 eV too low (21%), and its energies to free an H atom 0.48 eV too high (18%). Some of the measured barriers count from H₂ dissolved in the oxide, which could move that first error by 0.1 eV (6%) either way. Those are all in Si, SiGe, SiC or SiO₂, and no other material's, passivant's or step's energy was checked. On SiO₂ on relaxed Si₀.₇₅Ge₀.₂₅(001): The alloy's order has two planes of pure Si and two of half Ge in turn, which a trend with depth will follow."}, {"for": ["75%: a dangling bond on Ge, backed by two Ge and one Si, with Si₀.₂₅Ge₀.₇₅"], "about": "Plane-wave PAW DFT, with waves that fade out about a cutoff of 510 eV and end at 561, the one k-point (¼, ¼, ¼) and 0.01 eV of Gaussian smearing. A learned potential proposed each route, and r²SCAN and HSE06 each relaxed its ends and its elastic band, unless a member's note says otherwise. The other hybrids are single points on HSE06's path, and the other functionals on r²SCAN's. Each member has its own lowest route, so the partner atoms can differ, as well as what the series changes. A route has a start and an end. Each is this route's own local minimum, with the reactants or the products side by side, and their lowest form can lie well under it. A site alone was relaxed once from the clean stack's structure, with no search for lower forms. Against 10 measured activation energies of H₂'s reaction with dangling bonds and of the H's loss, with zero-point terms, HSE06 was 0.35 eV off on average (16% of their size). That missed our marks, but beat predicting no change between like cases. The others' mean misses were: HISS 0.36 eV (17%), r²SCAN 0.39 eV (18%). At the Si and Ge of a channel, its barriers counted from H₂ in the gas were on average 0.33 eV too low (21%), and its energies to free an H atom 0.48 eV too high (18%). Some of the measured barriers count from H₂ dissolved in the oxide, which could move that first error by 0.1 eV (6%) either way. Those are all in Si, SiGe, SiC or SiO₂, and no other material's, passivant's or step's energy was checked. On SiO₂ on relaxed Si₀.₂₅Ge₀.₇₅(001): The alloy's order has two planes of pure Ge and two of half Ge in turn, which a trend with depth will follow."}], "members": [{"member": "25%: a dangling bond on Ge, backed by three Si, with Si₀.₇₅Ge₀.₂₅", "note": "In HSE06 and r²SCAN the H that is given off ends bonded to Ge5 and Si13, and not as a free atom.", "HSE06": 1.38, "HISS": 1.29, "LC-ωPBE": 1.32, "r²SCAN": 1.3, "r²SCAN+rVV10": 1.09, "RPBE": 1.76}, {"member": "75%: a dangling bond on Ge, backed by two Ge and one Si, with Si₀.₂₅Ge₀.₇₅", "HSE06": 1.2, "HISS": 1.11, "r²SCAN": 1.12, "r²SCAN+rVV10": 0.92, "RPBE": 1.55}]}]}